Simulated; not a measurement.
{"formula": "SrMnO3", "space_group": "Pm-3m", "property": "band gap and magnetic moments under pressure", "method": {"name": "r²SCAN+U (U = 1.7 eV on Mn), from cells of slightly less and more volume with the shape and atoms relaxed, at 0 K", "program": "dft", "known_error": "In our tests of r²SCAN on nine mostly stiff crystals without moments, the gap's dE/d ln V was on average 1.0 eV from the measured one and its dE/dP 7 meV per GPa, though a soft crystal's error per GPa can be many times that, and those tests say nothing of a magnet's slopes."}, "notes": ["The remaining notes are on the crystal's structure and ground state.", "In our tests on oxides, the gap in r²SCAN with a U missed measured ones by 0.5 eV on average, and was about as often too wide as too narrow.", "r²SCAN+U can choose the wrong magnetic order, or give one to a crystal that really has none."], "values": {"gap_slope_with_pressure_meV_per_GPa": 24.7, "gap_slope_with_log_volume_eV": -4.67, "least_direct_gap_slope_with_log_volume_eV": -4.67, "log_moment_slope_with_log_volume": 0.44, "hydrostatic_bulk_modulus_GPa": 189}, "measured": ["Measured on SrMnO3 (6-layer polytype, P63/mmc): bulk modulus 143.7 GPa (powder, synchrotron XRD in diamond anvil cell).", "Measured on SrMnO3 (4-layer polytype, P63/mmc): bulk modulus 136 GPa (powder, compression in nitrogen medium to 40 GPa).", "Measured on SrMnO3 (4-layer polytype, P63/mmc): bulk modulus 115.6 GPa (powder, synchrotron XRD in diamond anvil cell)."], "structure": {"cell": {"a": 3.798}, "sites": [["Sr", "1a", 0, 0, 0], ["Mn", "1b", 0.5, 0.5, 0.5], ["O", "3c", 0, 0.5, 0.5]], "relaxed_in": "r²SCAN+U (U = 1.7 eV on Mn)", "starting_structure": "a calculated one from the Materials Project"}, "ground_state": {"method": "r²SCAN+U", "program": "dft", "energy_above_hull_meV_per_atom": 40, "band_gap_eV": 0.83, "magnetic_order": "antiferromagnetic"}, "notes_on_the_results": {"notes": ["With 2% less and more volume (steps of 0.02 in ln V), and the shape and atoms relaxed, in the same magnetic order, the pressure changes by +3.95 and −3.60 GPa, which is a bulk modulus of 189 GPa.", "The r²SCAN+U gap changes by +95 meV when squeezed and by −92 meV when stretched, so dE/d ln V is −4.67 eV and dE/dP is 24.7 meV per GPa.", "The gap stays direct, so the least direct gap has nearly the same slope.", "The integral of the spin density's size, which is 0.61 μB per atom, changes by −0.86% when squeezed and by +0.90% when stretched, so d ln m/d ln V is 0.44.", "The remaining notes are on the crystal's structure and ground state.", "The crystal lies 40 meV per atom above another structure of this formula, one from the Materials Project in space group C222_1."]}, "run_times": {"this_property": ["r²SCAN+U relaxation in a fixed cell, 3 runs (10 atoms, 7×7×7 k-mesh, spin-polarised, 1 step): 6 to 7 s each on 16 vCPUs (AMD EPYC), summing to 19 s.", "r²SCAN+U single point with band energies, 3 runs (10 atoms, 7×7×7 k-mesh, bands at 20 k-points, spin-polarised): 11 to 13 s each on 4 vCPUs (AMD EPYC), summing to 36 s.", "Together these used 7.5 vCPU-minutes."]}}